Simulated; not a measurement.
{"formula": "C22H14F2", "space_group": "P-1", "property": "effective masses", "method": {"name": "r²SCAN+rVV10 without spin–orbit coupling or phonons, as the bare bands' conductivity masses, averaged over each edge's carriers at 300 K", "program": "The DFT code and BoltzTraP2 26.3.1"}, "notes": ["A carrier's mass is the harmonic mean over directions.", "The distance to the next band is the least at one k-point, among the states within 0.1 eV of the edge.", "A density-of-states mass gives the effective density of states at 300 K, and can lie under the conductivity mass where a band isn't parabolic.", "Coordinates of k are in the reciprocal axes of the conventional cell.", "The remaining notes are on the crystal's structure and ground state.", "In a crystal of molecules, the gap in r²SCAN+rVV10 was typically 35 to 45% narrower than by G₀W₀ in our tests."], "values": {"electron_mass_mₑ": 4.6, "electron_masses_by_direction_mₑ": {"at 3° from a": 1.9, "at 5° from the normal to the ac plane": 10, "normal to the ab plane": 40}, "electron_density_of_states_mass_mₑ": 5.6, "effective_density_of_conduction_states_at_300_K_per_cm3": 3.3e+20, "conduction_bottom_at": "zone-boundary point k = (0, 0.5, −0.5)", "distance_to_the_next_conduction_band_eV": 0.0, "hole_mass_mₑ": 17, "hole_masses_by_direction_mₑ": {"at 16° from a": 10, "at 16° from b": 21, "at 13° from the normal to the ab plane": 30}, "hole_density_of_states_mass_mₑ": 9.2, "effective_density_of_valence_states_at_300_K_per_cm3": 7e+20, "valence_top_at": "zone-boundary point k = (0.5, 0.5, 0.5)", "distance_to_the_next_valence_band_eV": 0.0}, "structure": {"cell": {"a": 8.346, "b": 9.147, "c": 11.003, "alpha": 87.93, "beta": 75.76, "gamma": 64.34}, "sites": [["C", "2i", 0.0148, 0.2693, 0.3254], ["C", "2i", 0.0231, 0.8216, 0.4044], ["C", "2i", 0.0265, 0.2452, 0.7866], ["C", "2i", 0.041, 0.2439, 0.1969], ["C", "2i", 0.07, 0.804, 0.2726], ["C", "2i", 0.1191, 0.2073, 0.5221], ["C", "2i", 0.153, 0.1774, 0.3845], ["C", "2i", 0.1711, 0.2794, 0.717], ["C", "2i", 0.2057, 0.1228, 0.1299], ["C", "2i", 0.2215, 0.2618, 0.5813], ["C", "2i", 0.2658, 0.3311, 0.7826], ["C", "2i", 0.3168, 0.0547, 0.3131], ["C", "2i", 0.322, 0.3995, 0.3073], ["C", "2i", 0.318, 0.8173, 0.8116], ["C", "2i", 0.3447, 0.0265, 0.1849], ["C", "2i", 0.3698, 0.2996, 0.5175], ["C", "2i", 0.3853, 0.3947, 0.1777], ["C", "2i", 0.3832, 0.8097, 0.6819], ["C", "2i", 0.4096, 0.3619, 0.7194], ["C", "2i", 0.4355, 0.2958, 0.3788], ["C", "2i", 0.436, 0.715, 0.8789], ["C", "2i", 0.4608, 0.3445, 0.5874], ["H", "2i", -0.0055, 0.258, 0.8885], ["H", "2i", 0.0645, 0.6833, 0.8497], ["H", "2i", 0.0986, 0.8624, 0.4512], ["H", "2i", 0.1132, 0.6349, 0.6204], ["H", "2i", 0.181, 0.83, 0.2194], ["H", "2i", 0.1819, 0.4841, 0.3531], ["H", "2i", 0.1795, 0.9025, 0.8595], ["H", "2i", 0.2227, 0.3436, 0.8847], ["H", "2i", 0.2929, 0.891, 0.6278], ["H", "2i", 0.2985, 0.4751, 0.1217], ["H", "2i", 0.4243, 0.9812, 0.3581], ["H", "2i", 0.4711, 0.9323, 0.1286], ["H", "2i", 0.4264, 0.6293, 0.4625], ["H", "2i", 0.4836, 0.4, 0.7695], ["F", "2i", 0.2319, 0.0959, 0.0046], ["F", "2i", 0.3745, 0.7212, 1.0057]], "relaxed_in": "r²SCAN+rVV10", "starting_structure": "a measured one from the Crystallography Open Database"}, "ground_state": {"method": "r²SCAN+rVV10", "program": "dft", "energy_above_hull_meV_per_atom": 194, "magnetic_order": "none"}, "notes_on_the_results": {"notes": ["The remaining notes are on the crystal's structure and ground state.", "Its volume ends 7% smaller than in the measured structure from which it began. The calculation leaves out thermal and zero-point expansion."], "on_the_method": {"known_error": "We have no test on crystals of molecules or on bands as narrow as its electrons' and holes', whose masses depend strongly on the functional, and whose real carriers often hop as small polarons."}}, "run_times": {"this_property": ["r²SCAN+rVV10 single point with band energies, 5 runs (76 atoms, 18 k-points): from 46 s (bands at 42 k-points) to 1.8 min (bands at 320 k-points) on 16 vCPUs, summing to 6.9 min.", "BoltzTraP2, band interpolation and Boltzmann transport (76 atoms, 6 bands, 480 irreducible k-points): 4 s on 4 vCPUs (AMD EPYC).", "Together these used 1.8 vCPU-hours."]}}